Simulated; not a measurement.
{"formula": "Ca2Bi2Se5", "space_group": "P-3m1", "property": "point defect", "of": {"defect": "Bi on Ca's site"}, "method": {"name": "DD-RSH-CAM supercell at one k-point, with the atoms held where r²SCAN+rVV10 left them after a search in PBEsol, and corrected for its size", "program": "VASP 6.6.1, with our DFT code for the band gap and the permittivities, and pydefect 0.10.1 for the correction"}, "notes": ["Charges from +3 to +1 were calculated, in a supercell of 63 atoms whose images lie 11.0 Å apart. There, at one mean-value k-point, away from Γ, VASP relaxed ten defect structures with PBEsol, and then, with r²SCAN+rVV10, the best at each charge that the defect held. A relaxation stops, often at its first step in the second functional, once it is predicted to gain under 4 meV more in the first or 8 meV in the second, and that gain is counted. One that runs out of steps may have up to 50 meV left. The size correction (after Kumagai and Oba) uses a static permittivity of 12 to 37 by axis.", "Only the nearest neighbours are listed, so longer bonds may be left out.", "A shallow level's depth isn't the hybrid's own, since the model takes its mass and permittivity from the study in r²SCAN.", "The remaining notes are on the crystal's structure and ground state.", "The ground state's two gaps alone don't show whether spin–orbit coupling has inverted the bands.", "Without spin–orbit coupling, the gap in r²SCAN+rVV10 of a compound of Pb, Bi or Po can be far wider than the real one, as it is in PbTe and Bi₂Te₃.", "With spin–orbit coupling a gap in r²SCAN+rVV10 is usually too narrow, unless the bands are inverted, so it needn't be nearer the real one than the gap without."], "caution": "Some of these results are doubtful; see the notes after them.", "structure": {"cell": {"a": 4.163, "c": 16.638}, "sites": [["Ca", "2d", "1/3", "2/3", 0.1027], ["Bi", "2c", 0, 0, 0.3227], ["Se", "1a", 0, 0, 0], ["Se", "2d", "1/3", "2/3", 0.4147], ["Se", "2d", "1/3", "2/3", 0.7955]], "relaxed_in": "r²SCAN+rVV10", "starting_structure": "a calculated one, made by putting other elements into a structure from the Materials Project or the Crystallography Open Database and relaxing it with the learned potential PET-OMat"}, "values": {"host_band_gap_eV": 1.53, "stable_charges": [1, 0], "further_charges_may_be_stable": true, "transition_levels": [{"charges": "+1/0", "above_valence_band_eV": 1.53, "below_conduction_band_eV": 0.0, "kind": "shallow donor"}]}, "ground_state": {"method": "r²SCAN+rVV10", "program": "our DFT code", "energy_above_hull_meV_per_atom": 15, "magnetic_order": "none"}, "notes_on_the_results": {"notes": ["VASP then ran DD-RSH-CAM on one of the defect's structures and on the perfect cell, with the atoms held. Those are the states that were stable in r²SCAN or might become so, and the hybrid hasn't tested any other charge. The valence-band top is the perfect cell's highest level, moved by r²SCAN's step from its k-point to the true top, and the gap of 1.5 eV is DD-RSH-CAM's by our DFT code. These values leave out spin–orbit coupling, which narrows the ground state's gap by 0.69 eV. DD-RSH-CAM's share of exact exchange falls from 100% at short range to 11% at long range, which is the inverse of the crystal's electronic permittivity, and is half way between at 0.4 Å.", "As the Fermi level rises through the gap, the defect's charge goes from +1 to 0. (+1/0) is shallow: no supercell had that charge, and a hydrogen-like model with a calculated band mass of 0.28 free-electron masses binds it by under 0.01 eV. No negative state was found to be stable in the gap.", "Counting from the valence-band top, the study from r²SCAN+rVV10's energies, in HSE06's gap of 1.4 eV, has (+1/0) shallow, under 0.01 eV from the conduction-band bottom by a hydrogen-like model.", "At a charge of +1, it has 6 Se at 2.89 to 3.00 Å, where Ca had 6 Se at 2.94 Å.", "No run was made at a charge of 0, so a deeper state there isn't ruled out. No run was made at a negative charge, since the search stops where PBEsol shows no level of the defect's own for more electrons, so such a state isn't ruled out."], "on_the_method": {"known_error": "This sort of defect wasn't checked systematically, but donors' levels deeper than 0.1 eV were 0.4 eV from measured ones on average, and anion vacancies' 0.2 eV."}}, "run_times": {"this_property": ["Our DFT code, r²SCAN DFPT permittivity and Born charges with their ground state (9 atoms, 144 k-points, further k-points of its own for the field's response): 68 s on 4 vCPUs (Intel Xeon 6975P-C).", "Our DFT code, RPA@r²SCAN dielectric matrix at one q-point with its ground state (9 atoms, 4 k-points, 1,042 empty bands, 150 eV screening cutoff): 23 s on 16 vCPUs (Intel Xeon).", "Our DFT code, DD-RSH-CAM single point (9 atoms, 98 k-points): 2.3 min on 16 vCPUs (Intel Xeon).", "Our DFT code, r²SCAN single point, 2 runs (9 atoms): 6 s (36 k-points) and 13 s (225 k-points) on 4 vCPUs (AMD EPYC).", "Our DFT code, r²SCAN single point with band energies, 2 runs (9 atoms, 36 k-points): 7 s (bands at 5 k-points) and 18 s (bands at 59 k-points) on 4 vCPUs (AMD EPYC).", "Our DFT code, HSE06 single point (9 atoms, 98 k-points): 47 s on 16 vCPUs (AMD EPYC).", "Our DFT code, r²SCAN single point with band energies (9 atoms, 98 k-points, bands at 4 k-points): 9 s on 4 vCPUs (AMD EPYC).", "Our DFT code, r²SCAN DFPT Γ-point phonons, permittivity and Born charges with their ground state (9 atoms, 144 k-points, further k-points of its own for the field's response): 55 s on 16 vCPUs (AMD EPYC).", "pydefect, finite-size charge corrections, 16 runs: 2 to 4 s each on 4 vCPUs (AMD EPYC), summing to 43 s.", "Its runs, timed or not, include those on the perfect crystal, and the semilocal search for the defect's structures."]}}